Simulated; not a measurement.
{"formula": "K2NaZnB5O10", "space_group": "C2/c", "property": "band gap", "method": {"name": "HSE06, without phonons or spin–orbit coupling, but for the values that name the coupling", "program": "dft"}, "notes": ["HSE06's band edges were sought on its k-mesh, at points where the ground state's bands lie at or near their edges, and where its own levels pointed to a narrower gap. So a place that symmetry doesn't fix is usually taken from those bands, and is only rough.", "Coordinates of k are in the reciprocal axes of the conventional cell."], "structure": {"cell": {"a": 7.948, "b": 12.909, "c": 19.418, "beta": 99.77}, "sites": [["K", "8f", 0.0458, 0.0836, 0.4227], ["K", "8f", 0.0958, 0.4063, 0.9385], ["Na", "4e", 0, 0.3536, 0.25], ["Na", "4e", 0, 0.8547, 0.25], ["Zn", "8f", 0.1988, 0.3442, 0.1108], ["B", "8f", 0.0293, 0.1576, 0.5825], ["B", "8f", 0.1605, 0.3434, 0.4153], ["B", "8f", 0.216, 0.2724, 0.6693], ["B", "8f", 0.2335, 0.1729, 0.2037], ["B", "8f", 0.2361, 0.4606, 0.7055], ["O", "8f", 0.0275, 0.3801, 0.4418], ["O", "8f", 0.0534, 0.2238, 0.6386], ["O", "8f", 0.1253, 0.1234, 0.9473], ["O", "8f", 0.1426, 0.2747, 0.3602], ["O", "8f", 0.174, 0.1221, 0.5563], ["O", "8f", 0.2084, 0.3844, 0.6546], ["O", "8f", 0.2089, 0.1982, 0.1362], ["O", "8f", 0.2367, 0.0684, 0.2236], ["O", "8f", 0.2397, 0.4386, 0.1907], ["O", "8f", 0.2461, 0.2533, 0.7442]], "relaxed_in": "r²SCAN", "starting_structure": "a calculated one from the Materials Project"}, "values": {"band_gap_eV": 6.01, "gap_type": "indirect", "valence_top_at": "near k = (0.45, 0.05, 0.03)", "conduction_bottom_at": "Γ", "least_direct_gap_eV": 6.06, "least_direct_gap_at": "Γ", "band_gap_with_spin_orbit_eV": 6.01}, "ground_state": {"method": "r²SCAN", "program": "dft", "energy_above_hull_meV_per_atom": 1, "band_gap_eV": 4.74, "magnetic_order": "none"}, "notes_on_the_results": {"notes": ["Spin–orbit coupling doesn't change the gap in r²SCAN on this structure, and so is taken not to change HSE06's."], "on_the_method": {"known_error": "In our tests on 19 crystals other than halides to which it gave over 6 eV, HSE06 missed the measured gap, mostly an edge of absorption, by 0.65 eV on average, and was usually too narrow."}}, "run_times": {"this_property": ["HSE06 single point with band energies (76 atoms, 9 k-points, bands at 6 k-points): 60 s on 32 vCPUs (AMD EPYC).", "r²SCAN+SOC single point with band energies (76 atoms, 9 k-points, with a search for the band edges over many further k-points): 48 s on 16 vCPUs (AMD EPYC).", "Together these used 45 vCPU-minutes.", "Of these, the runs added for a study of the band edges with spin–orbit coupling (methods run: r²SCAN+SOC) used 13 vCPU-minutes.", "A calculation may also rest on runs that weren't added for it."]}}